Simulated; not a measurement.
{"formula": "Cs2TiO2S", "space_group": "Cmcm", "property": "electric field gradients and quadrupole couplings", "method": {"name": "r²SCAN", "program": "dft", "known_error": "In our tests on 74 crystals, 83 quadrupole couplings of various elements lay typically 10% from the measured ones, and within 25% four times in five, though small ones can be far off."}, "notes": ["The gradients are for atoms at rest. Vzz is the tensor's principal value of largest size. A coupling is the size of eQVzz/h, for the isotope's tabulated quadrupole moment Q (Stone, IAEA, INDC(NDS)-0833, 2021).", "The remaining notes are on the crystal's structure and ground state.", "The gap in r²SCAN is typically 20 to 30% too narrow, by our tests."], "caution": "Some of these results are doubtful; see the notes after them.", "values": {"sites": {"Cs": {"Vzz_1e21_V_per_m2": -5.71, "asymmetry": 0.74, "isotope": "133Cs", "quadrupole_coupling_size_MHz": 0.473, "highest_NQR_line_MHz": 0.096}, "Ti": {"Vzz_1e21_V_per_m2": 7.83, "asymmetry": 0.37, "Vzz_axis": "along b", "isotope": "49Ti", "quadrupole_coupling_size_MHz": 46.8, "highest_NQR_line_MHz": 9.88}, "O": {"Vzz_1e21_V_per_m2": 1.66, "asymmetry": 0.14, "isotope": "17O", "quadrupole_coupling_size_MHz": 1.03, "highest_NQR_line_MHz": 0.307}, "S": {"Vzz_1e21_V_per_m2": -3.02, "asymmetry": 0.96, "isotope": "33S", "quadrupole_coupling_size_MHz": 5.07, "highest_NQR_line_MHz": 2.9}}}, "structure": {"cell": {"a": 11.357, "b": 8.758, "c": 5.604}, "sites": [["Cs", "8g", 0.1733, 0.1615, 0.25], ["Ti", "4c", 0, 0.557, 0.25], ["O", "8e", 0.3907, 0, 0], ["S", "4c", 0, 0.82, 0.25]], "relaxed_in": "r²SCAN", "starting_structure": "a calculated one, made by putting other elements into a structure from the Materials Project or the Crystallography Open Database and relaxing it with the learned potential PET-OMat"}, "ground_state": {"method": "r²SCAN", "program": "dft", "energy_above_hull_meV_per_atom": 0, "magnetic_order": "none"}, "notes_on_the_results": {"notes": ["Where the asymmetry is near 1, Vzz's sign and axis say little."]}, "run_times": {"this_property": ["r²SCAN single point with electric field gradients (12 atoms, 160 k-points): 14 s on 4 vCPUs (AMD EPYC)."]}}